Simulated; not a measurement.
{"property": "core-level binding energies and their shifts (XPS)", "surface": "α-cristobalite SiO₂(101) with 4.9 single silanols per nm²", "species": "What this step leaves on the surface.", "step": "First ligand exchange, on α-cristobalite SiO₂(101) with 4.9 single silanols per nm²: Ta(NMe₂)₅ binds at O–H and loses NMe₂ as HNMe₂", "equation": "O–H* + Ta(NMe₂)₅ → O–Ta(NMe₂)₄* + HNMe₂", "notation": "A star marks what is bound to the surface. NMe₂ is dimethylamido.", "molecules": ["Ta(NMe₂)₅, pentakis(dimethylamido)tantalum (PDMAT)", "HNMe₂, dimethylamine"], "structure_from": "r²SCAN+rVV10 in our DFT code relaxed it, after a search with a learned potential. In that functional the step's energy is -1.55 eV, where a negative one is downhill. That doesn't show that the step occurs, and the product may have lower forms.", "series": ["Core levels after a step on several surfaces: Ta(NMe₂)₅ binds at X–H and loses NMe₂ as HNMe₂, changing the surface", "Core levels after a step on α-cristobalite SiO₂(101) with 4.9 single silanols per nm²: M(NMe₂)₅ binds at O–H and loses NMe₂ as HNMe₂, changing the central atom M", "Core levels after a step on α-cristobalite SiO₂(101) with 4.9 single silanols per nm²: TaL₅ binds at O–H and loses L as HL, changing the ligand L", "Core levels after a step on α-cristobalite SiO₂(101) with 4.9 single silanols per nm²: a precursor of Ta binds at O–H and loses NMe₂ as HNMe₂, changing the rest of the precursor", "Core levels after a step on α-cristobalite SiO₂(101) with 4.9 single silanols per nm²: Ta(NMe₂)₅ loses one NMe₂ after another, the first as it arrives from the gas, changing the number of ligands already lost"], "slab": "The slab was cut from the bulk crystal, with two sheets of tetrahedra. Its lowest layers are held at the bulk's places, and their cut bonds are capped with H. Its top was annealed with the learned potential PET-MAD-S 1.6, and r²SCAN+rVV10 then chose among several forms. Here its cell has 64 O, 32 Si, 39 H, Ta, 8 C and 4 N in all, on 1.63 nm², which makes 0.61 of the added species per nm².", "definition": "A binding energy is the energy that takes one electron out of that atom's core shell, with the other electrons relaxed and the nuclei held, as in the main line of an X-ray photoelectron spectrum (XPS). It counts from the clean face's vacuum level, with the substrate's own lines held where they are on the clean face, as spectra are aligned in practice. A measured spectrum counts from the sample's Fermi level, and so lies several eV lower, so it's the distances between the lines here, the substrate's included, that compare with one. A shift is this line less the other, so that a positive one is a higher binding energy. Its initial-state part is the change in the depth of the shell's Kohn–Sham level without a hole, and its final-state part is the rest, which is negative where the hole is better screened. Satellites, multiplets and vibrations are left out.", "method": "Plane-wave PAW DFT in VASP 6.6.1, in r²SCAN, HSE06 and PBEsol, all on that one structure, with a cutoff of 450 eV, real-space projectors, Gaussian smearing of 0.05 eV, the Γ point, and the Coulomb kernel cut off across the vacuum. The PAW files are O, Si_GW, H, Ta_pv, C and N_GW. Each energy is the difference of two self-consistent total energies, with and without the hole (ΔSCF). The hole is spherical and has no spin, and the rest of the core is frozen. The runs have no spin. The electron leaves the slab. Our own classical correction turns the thin slab, with a hole in every cell, into a thick solid with one hole. It treats the hole as a charge in a layered dielectric (after Komsa and Pasquarello, Phys. Rev. Lett. 110, 095505, 2013), whose permittivity is the slab's own answer to a field in r²SCAN. With a hole the bands' fillings are held, with few or no empty bands, so VASP's warnings of too few bands and of their order are expected. The energy is minimised until a step gains under 3 meV, or for at most 16 steps (twice, if those still gain over 30), in PBEsol from the ground state's orbitals, and then in each other functional from the last one's. That aims at the state which grows out of the ground state, though where the hole pulls an empty level down, electrons can drift into it. Charges are Bader's, from critic2, and count the hole's own. They're only a rough guide to a shift, since a hole makes its atom's basin swell, and the border between two atoms of one element moves easily. So a species' gain of Bader electrons overstates what the hole draws from the slab, most of all where its atom is bonded to the surface. A bond here is a distance within about 0.4 Å of the sum of two covalent radii.", "scale": "The calculation gives only differences, so each functional is made to match one measured line of each element, which no shift depends on: Ta 4f7/2 at 21.6 eV from the Fermi level in tantalum (as given by the X-Ray Data Booklet), with HSE06 made to match r²SCAN on TaCl5 gas instead; N 1s at 405.52 eV in NH3 gas (as given by Jana and Herbert, 2023); C 1s at 290.84 eV in CH4 gas (as given by Wang and Chong, 2025); O 1s at 539.9 eV in H2O gas (as given by Ozaki et al., 2016); Si 2p3/2 at 107.1 eV in SiH4 gas (our estimate from the 107.3 eV that Ozaki et al., 2016 give for Si 2p, which we take for the doublet's centre). ", "known_errors": "Our lab check was on OH, water and small molecules on oxides, half of them on TiO₂. r²SCAN missed 14 measured shifts between two lines of one element in one sample by 0.30 eV on average, or 11% of their mean size (HSE06 by 0.31 eV and PBEsol by 0.29 eV), and by 1.1 at most, and had the right sign in 14 of the 14 of 0.2 eV or more. It missed 4 distances between lines of unlike elements by 0.34 eV on average, or 0.16% (HSE06 by 0.26 eV and PBEsol by 0.53 eV), and by 0.5 at most. That met our own marks. It had no case like this one, with such a species on this sort of substrate, so these values' errors may be larger. A transition metal's own line in a compound is less sure: r²SCAN missed 6 measured shifts of Ti, Cr, Fe and Co between gases by 0.45 eV on average, or 18% (HSE06 by 0.30 eV). The scale of Ta is set in a metallic crystal, and carries over to other materials less well. On such scales r²SCAN's binding energies of gases were off from measurements by -0.1 to +0.1 eV for Sn, -1.2 to -0.3 eV for Ti, -1.1 to -0.3 eV for Cr, +0.3 to +0.4 eV for Fe and +0.2 to +0.9 eV for Co (at most 0.3%), and no other element was tested. A distance between such a line and another element's has that error too, and shifts between like compounds should be surer. On the molecules by which we chose the PAW files, r²SCAN's shifts differed on average from those of all-electron PySCF, whose whole core relaxes, by 0.19 eV for Ta (6%; 3 molecules; 0.07 eV in the final-state part alone), 0.04 eV for N (1%; 8 molecules; 0.02 eV in the final-state part alone), 0.05 eV for C (1%; 10 molecules; 0.03 eV in the final-state part alone), 0.03 eV for O (2%; 8 molecules; 0.05 eV in the final-state part alone) and 0.18 eV for Si (7%; 6 molecules; 0.11 eV in the final-state part alone). In tests on a few insulators and semiconductors, a line moved by 0.03 eV on average and 0.16 at most with the holes twice as far apart, at the same coverage (21 holes, in PBEsol); by 0.03 eV on average and 0.10 at most with a thicker slab (9 holes, in PBEsol); by 0.01 eV on average and 0.08 at most with a finer k-mesh (15 holes, in PBEsol); by 0.03 eV on average and 0.13 at most with a cutoff of 600 eV and exact projectors (9 holes, in r²SCAN). Between our thin slabs of one compound, the distance of the substrate's own lines from each other varies by up to about 0.4 eV (0.7 in SrTiO₃). No shift of a surface species from a free molecule was checked against measurements, and such a one also has the error of the face's vacuum level. The lines are for this coverage, and include the field of the species in the other cells. In three PBEsol tests outside metals, a quarter of the coverage moved a line by 0.14 to 0.37 eV, or 14 to 27% of the species' change to the vacuum level. A line also depends on its structure: bonds 0.02 Å shorter moved one molecule's Hf 4f by 0.22 eV.", "substrate": {"about": "Its own lines are of a hole on one atom near the clean slab's middle, which is only 4 Å under its outermost atoms, moved by their initial-state shifts to the mean of that element's atoms there.", "binding_energy_eV": {"Si 2p3/2": {"r²SCAN": 108.64, "HSE06": 108.69, "PBEsol": 108.4}, "O 1s": {"r²SCAN": 537.97, "HSE06": 537.95, "PBEsol": 537.94}}, "electronic_permittivity_in_the_slab's_middle_in_r²SCAN": 2.2, "change_of_the_vacuum_level_from_the_clean_face's_in_r²SCAN_eV": -0.78}, "lines": [{"line": "Ta 4f7/2", "atom": "Ta1", "which_is": "Ta in C8H24N4Ta, bonded to 4 N, and to O of the surface", "atoms_like_it_with_itself": 1, "bond_lengths_ang": {"N": [1.95, 1.98, 2.03, 2.07], "surface O": [2.02]}, "height_over_the_clean_face's_outermost_heavy_atom_ang": 2.0, "binding_energy_eV": {"r²SCAN": 30.29, "HSE06": 30.26, "PBEsol": 29.77}, "shifts": [{"from": "free Ta(NMe2)5's Ta bonded to 5 N", "eV": {"r²SCAN": 0.91, "HSE06": 0.92, "PBEsol": 0.88}, "initial-state_part_in_r²SCAN_eV": 1.33, "final-state_part_in_r²SCAN_eV": -0.42}], "in_r²SCAN": {"bader_charge_without_and_with_the_hole_e": [2.61, 2.34], "species'_gain_of_bader_electrons_with_the_hole": 0.18, "correction_for_the_hole's_images_already_included_eV": 2.31}}, {"line": "N 1s", "atom": "N2", "which_is": "N in C8H24N4Ta, bonded to 2 C and Ta", "atoms_like_it_with_itself": 4, "bond_lengths_ang": {"C": [1.46, 1.47], "Ta": [2.07]}, "hydrogen_bonds": ["accepted from O, 1.72 Å from the H"], "height_over_the_clean_face's_outermost_heavy_atom_ang": 1.9, "binding_energy_eV": {"r²SCAN": 403.55, "HSE06": 403.6, "PBEsol": 403.7}, "shifts": [{"from": "free Ta(NMe2)5's N bonded to 2 C and Ta (the mean of 5 such atoms, at 402.88 eV in r²SCAN, which lie from 402.74 to 403.32)", "eV": {"r²SCAN": 0.67, "HSE06": 0.66, "PBEsol": 0.64}, "initial-state_part_in_r²SCAN_eV": 1.17, "final-state_part_in_r²SCAN_eV": -0.5}], "in_r²SCAN": {"bader_charge_without_and_with_the_hole_e": [-1.28, -1.2], "species'_gain_of_bader_electrons_with_the_hole": 0.12, "range_of_the_like_atoms'_initial-state_shifts_from_this_one_eV": [-0.18, 0.22], "correction_for_the_hole's_images_already_included_eV": 2.28}}, {"line": "C 1s", "atom": "C3", "which_is": "C in C8H24N4Ta, bonded to 3 H and N", "atoms_like_it_with_itself": 8, "bond_lengths_ang": {"H": [1.09, 1.1, 1.1], "N": [1.46]}, "height_over_the_clean_face's_outermost_heavy_atom_ang": 3.7, "binding_energy_eV": {"r²SCAN": 291.1, "HSE06": 291.13, "PBEsol": 291.05}, "shifts": [{"from": "free Ta(NMe2)5's C bonded to 3 H and N", "eV": {"r²SCAN": 0.43, "HSE06": 0.44, "PBEsol": 0.41}, "initial-state_part_in_r²SCAN_eV": 0.87, "final-state_part_in_r²SCAN_eV": -0.44}], "in_r²SCAN": {"bader_charge_without_and_with_the_hole_e": [0.34, -0.73], "species'_gain_of_bader_electrons_with_the_hole": 0.08, "range_of_the_like_atoms'_initial-state_shifts_from_this_one_eV": [-0.33, 0.14], "correction_for_the_hole's_images_already_included_eV": 2.38}}, {"line": "O 1s", "atom": "O4", "which_is": "surface O bonded to Si, and to Ta of the species", "atoms_like_it_with_itself": 1, "bond_lengths_ang": {"Si": [1.59], "species Ta": [2.02]}, "height_over_the_clean_face's_outermost_heavy_atom_ang": 0.1, "binding_energy_eV": {"r²SCAN": 536.01, "HSE06": 536.0, "PBEsol": 536.07}, "shifts": [{"from": "the substrate's own line", "eV": {"r²SCAN": -1.96, "HSE06": -1.95, "PBEsol": -1.88}, "initial-state_part_in_r²SCAN_eV": -1.12, "final-state_part_in_r²SCAN_eV": -0.84}], "in_r²SCAN": {"bader_charge_without_and_with_the_hole_e": [-1.48, -0.85], "correction_for_the_hole's_images_already_included_eV": 2.19}}], "agreement_of_the_functionals": {"shifts_whose_sign_they_agree_on": 4, "shifts_whose_sign_they_disagree_on": 0, "their_mean_span": "0.05 eV, or 5% of the shifts' mean size"}, "clean_face's_top_atoms'_binding_energies_in_r²SCAN_eV": ["O bonded to H and Si, 0.3 Å deep: 538.52", "O bonded to 2 Si, 1.3 Å deep: 538.13", "O bonded to 2 Si, 1.9 Å deep: 538.04", "O bonded to 2 Si, 2.9 Å deep: 537.98"], "structure": {"about": "In Å, with z along the outward normal. The atoms with lines are numbered, and the rest of the species and the slab's nearest atoms follow.", "cell_ang": [[12.857, 0.0, 0.0], [-2.052, 12.692, 0.0], [0.0, 0.0, 24.0]], "atoms": ["Ta1 0.00 0.00 0.00", "N2 -1.77 -1.05 -0.18", "C3 2.46 -0.72 1.68", "O4 0.31 -0.49 -1.93", "C -2.96 -0.78 0.62", "C -1.64 -2.48 -0.45", "H -3.86 -1.05 0.06", "H -3.02 0.28 0.87", "H -2.97 -1.35 1.55", "H -0.78 -2.69 -1.09", "H -2.54 -2.86 -0.96", "H -1.54 -3.06 0.48", "N 1.70 -0.91 0.45", "C 2.41 -1.85 -0.41", "H 1.99 0.01 2.33", "H 3.47 -0.37 1.44", "H 2.57 -1.67 2.23", "H 3.40 -1.47 -0.66", "H 1.86 -2.01 -1.33", "H 2.55 -2.81 0.10", "C 1.50 2.60 -0.34", "N 0.22 1.92 -0.26", "C -0.90 2.83 -0.37", "H 2.32 1.88 -0.31", "H 1.62 3.31 0.49", "H 1.58 3.16 -1.28", "H -0.91 3.33 -1.35", "H -1.85 2.29 -0.28", "H -0.87 3.60 0.41", "C -0.31 1.52 2.76", "N -0.40 0.31 1.96", "C -0.66 -0.82 2.83", "H -0.06 2.38 2.14", "H -1.26 1.72 3.27", "H 0.45 1.43 3.54", "H 0.14 -0.94 3.57", "H -1.60 -0.69 3.39", "H -0.73 -1.75 2.26", "Si 0.51 0.16 -3.37", "H -2.51 -0.75 -1.71", "H 1.58 -4.06 -1.99", "O 0.66 -4.17 -2.26", "O -1.98 4.23 -3.38", "O -3.59 2.41 -2.13", "H -3.42 1.45 -2.17", "O -3.19 -0.60 -2.44", "O -0.83 0.99 -3.80", "O 1.76 1.21 -3.36", "O 0.76 -0.97 -4.53", "O 2.93 -2.19 -3.80", "O 2.34 5.56 -2.38", "O 3.94 -3.86 -2.08", "O -2.49 -2.85 -3.82", "H 3.26 5.54 -2.08", "O 2.96 3.51 -3.97", "Si 2.10 4.87 -3.85", "Si -3.25 3.22 -3.50", "O 0.55 4.46 -4.03", "Si -3.30 -1.45 -3.82", "Si 4.25 -3.06 -3.47", "H 4.23 -4.78 -2.03", "Si -0.93 5.03 -4.32"]}, "run_times": ["the ground state of a slab in VASP, in PBEsol and then r²SCAN and then HSE06, with its answer to a field (148 atoms): 2,587 s on 16 vCPUs (Intel Xeon).", "a core hole of a slab in VASP, in PBEsol and then r²SCAN and then HSE06, 4 runs (148 atoms): 726 to 1,165 s each on 16 vCPUs (AMD EPYC, Intel Xeon)."]}